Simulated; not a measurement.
{"formula": "CaSbF5", "space_group": "C2/c", "property": "Mössbauer parameters", "of": {"nucleus": "121Sb"}, "method": {"name": "r²SCAN", "program": "dft", "known_error": "In our tests its isomer shifts missed 16 measured ones by 0.5 mm/s on average, and its quadrupole couplings missed 83 measured ones of various elements, three of them Sb's, by 10% in the median."}, "notes": ["The parameters are for atoms at rest. Velocities are for the γ ray of 37.13 keV. The coupling is eQVzz, for the ground level's tabulated quadrupole moment Q of −543 mb (Stone, IAEA, INDC(NDS)-0833, 2021).", "The isomer shift is against InSb, from the density at the nucleus by a straight line that is fitted to the measured shifts of 16 sites. In our tests that line put InSb itself at +0.47 mm/s, and not at zero. How well it ranks similar crystals hasn't been tested.", "Spin–orbit coupling is left out, which can move the gradients at and beside Sb. In our tests it moved some heavy elements' by next to nothing, and Bi's in Bi₂Se₃ by over half.", "The remaining notes are on the crystal's structure and ground state.", "The gap of a halide in r²SCAN is typically 25 to 35% too narrow, by our tests."], "structure": {"cell": {"a": 9.559, "b": 7.002, "c": 8.188, "beta": 114.83}, "sites": [["Ca", "4e", 0, 0.4687, 0.25], ["Sb", "4a", 0, 0, 0], ["F", "4e", 0, 0.1317, 0.25], ["F", "8f", 0.0108, 0.3111, 0.9615], ["F", "8f", 0.2454, 0.0269, 0.6304]], "relaxed_in": "r²SCAN", "starting_structure": "a calculated one from the Materials Project"}, "values": {"sites": {"Sb": {"isomer_shift_mm_per_s": -12.59, "quadrupole_coupling_mm_per_s": -4.78, "Vzz_1e21_V_per_m2": 10.9, "asymmetry": 0.6, "Vzz_axis": "along c"}}}, "ground_state": {"method": "r²SCAN", "program": "dft", "energy_above_hull_meV_per_atom": 164, "magnetic_order": "none"}, "notes_on_the_results": {"notes": ["By Löwdin's projections, Sb's valence shell holds 1.92 s and 1.29 p electrons, of which the p orbital along the axis of Vzz holds 0.41 electrons, and the two across it 0.44 each on average. These counts move charge from anions to cations, so they compare only between sites with like neighbours, and to about 0.03 electron. In our tests an imbalance of under 0.2 electron followed the gradient poorly. In a few test crystals an s electron was worth about −19 mm/s of shift, and a p electron +1.", "The remaining notes are on the crystal's structure and ground state.", "Another structure of this formula, one from the Materials Project in space group Cmcm, lies 153 meV per atom below the crystal."]}, "run_times": {"this_property": ["r²SCAN single point with electric field gradients (14 atoms, 180 k-points): 9 s on 16 vCPUs (Intel Xeon).", "r²SCAN single point (14 atoms, 180 k-points): 9 s on 16 vCPUs (Intel Xeon).", "Together these used 4.8 vCPU-minutes."]}}